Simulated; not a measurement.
{"formula": "Nb3Fe3N", "space_group": "Fd-3m", "property": "Bader charges", "method": {"name": "r²SCAN, with Bader's analysis of the density", "program": "our DFT code", "known_error": "In our tests on over 100 crystals, our DFT code's and VASP's mean charges of an element differed by 0.01 e in the median, and by about 0.3 e at most, in perchlorates, where our DFT code's match a calculation with all the electrons."}, "notes": ["Sites are numbered by element in the order of the structure's list, and are given only where an element's atoms differ by 0.05 e or more.", "A Bader charge is not an oxidation state: in a salt it's usually smaller, and in an alloy it also counts how the atoms share the space.", "Our own script averages the atoms' charges, and gives any maximum of the density on a bond between two like atoms of a non-metal or metalloid to those atoms.", "Electrons between the atoms, as in an electride, count as an atom's unless the density has a maximum there.", "The remaining notes are on the crystal's structure and ground state.", "r²SCAN can give a metal moments that are too large, or that the real one lacks, and can choose the wrong order."], "structure": {"origin_choice": 2, "cell": {"a": 11.442}, "sites": [["Nb", "48f", 0.4348, 0.125, 0.125], ["Fe", "16c", 0, 0, 0], ["Fe", "32e", 0.2048, 0.2048, 0.2048], ["N", "16d", 0.5, 0.5, 0.5]], "relaxed_in": "r²SCAN", "starting_structure": "a calculated one from the Materials Project"}, "values": {"mean_charges_e": {"Nb": 1.0, "Fe": -0.4, "N": -1.79}, "charges_of_unlike_sites_e": {"Fe1": -0.36, "Fe2": -0.42}, "mean_basin_volumes_Å3": {"Nb": 14.5, "Fe": 13.4, "N": 9.8}}, "ground_state": {"method": "r²SCAN", "program": "our DFT code", "energy_above_hull_meV_per_atom": 0, "magnetic_order": "ferromagnetic"}, "run_times": {"this_property": ["Our DFT code, r²SCAN single point with Bader charges (28 atoms, 6×6×6 k-mesh, spin-polarised): 61 s on 16 vCPUs (AMD EPYC)."]}}